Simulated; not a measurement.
{"series": "Wet etching by HF, with 3 further water molecules: M(OH)₃–OM(OH)₃", "what_changes": "the element M", "about": "These values are gathered from the members' own records, and the series may have further members that aren't given here. A pair of members is compared in the methods that have both. The methods disagree on it if two put it in opposite orders, each by more than any stated margin, and it's otherwise too close to tell if one is within that margin. Signs are counted likewise. A percentage is null where the mean size is within the margin. Agreement between methods doesn't show that they're right.", "quantities": [{"quantity": "the free-energy barrier at 25 °C, in kJ/mol, as the largest rise from the separate reactants, their complex or an intermediate", "methods_and_checks": ["Each cluster is a free molecule, whose name gives the bond that breaks after a dash, or as atoms 1 and 2 of its SMILES, and one step's rate isn't a film's etch rate. The functionals' values are def2-TZVPD single points by PySCF 2.15.1, in SMD water unless another continuum is named, on B3LYP-D4's structures, which a learned potential proposed, and with B3LYP-D4's vibrations. Any CCSD(T) is Psi4 1.11's DLPNO, with MP2's correction to the basis limit and ωB97M-V's solvation. The separate reactants are the cluster alone, and the etchant with its waters, each at 1 mol/L but for water, which is pure. Every method's barrier is along the path whose top is the lowest found by ωB97M-V, though it may start from a minimum beside that path, and every method's highest free energy is on that same path, which needn't be the lowest by the other methods. These calculations missed their check against measurements. ωB97M-V's barriers are 13 kJ/mol (17%) off on average for molecules in water, and order 49 of 53 clearly different pairs rightly, but its differences are about as far off as the measured ones are large. Against films' etch rates it's 27 kJ/mol (30%) off for Si, Ge and their compounds, and 44 (54%) too low for metals' oxides. It orders only 24 of 35 clear pairs of films rightly, and wrongly makes nitride faster than silica in dilute HF, and Ge slower than Si in H₂O₂.", {"for": ["Sn(OH)₃–OSn(OH)₃", "Ti(OH)₃–OTi(OH)₃", "Zr(OH)₃–OZr(OH)₃", "Hf(OH)₃–OHf(OH)₃"], "about": "A metal starts with at most four neighbours here, fewer than it has in many solids, and so may react far more easily than its film. Its levels include its uptake of water, which is taken to be fast, so they aren't like for like with a nonmetal's. It can take up only the case's own few waters, which it shares with any second metal, so it may still have too few."}], "members": [{"member": "Si(OH)₃–OSi(OH)₃", "note": "Associative.", "ωB97M-V": 58.3, "PBE0-D3(BJ)": 54.5, "r²SCAN-D4": 47.8, "LC-ωPBE-D3(BJ)": 59.5, "CCSD(T)": 71.1, "ωB97M-V in C-PCM": 62.7}, {"member": "Ge(OH)₃–OGe(OH)₃", "note": "Associative.", "ωB97M-V": 32.7, "PBE0-D3(BJ)": 30.7, "r²SCAN-D4": 22.2, "LC-ωPBE-D3(BJ)": 35.5, "ωB97M-V in C-PCM": 34.0}, {"member": "Sn(OH)₃–OSn(OH)₃", "note": "Binding first.", "ωB97M-V": 48.9, "PBE0-D3(BJ)": 43.9, "r²SCAN-D4": 48.4, "LC-ωPBE-D3(BJ)": 48.9, "ωB97M-V in C-PCM": 43.8}, {"member": "Ti(OH)₃–OTi(OH)₃", "note": "Binding first.", "ωB97M-V": 44.5, "PBE0-D3(BJ)": 53.2, "r²SCAN-D4": 54.6, "LC-ωPBE-D3(BJ)": 37.3, "ωB97M-V in C-PCM": 54.6}, {"member": "Zr(OH)₃–OZr(OH)₃", "note": "Binding first.", "ωB97M-V": 55.1, "PBE0-D3(BJ)": 45.0, "r²SCAN-D4": 47.5, "LC-ωPBE-D3(BJ)": 54.1, "ωB97M-V in C-PCM": 66.2}, {"member": "Hf(OH)₃–OHf(OH)₃", "note": "Binding first.", "ωB97M-V": 58.2, "PBE0-D3(BJ)": 49.6, "r²SCAN-D4": 50.5, "LC-ωPBE-D3(BJ)": 57.1, "ωB97M-V in C-PCM": 69.4}], "agreement": {"margin": 4.0, "all methods": {"on_each_member's_sign": {"agree": 6, "disagree": 0}, "on_each_pair's_order": {"agree": 4, "disagree": 5, "too_close_to_tell": 6}}, "PBE0-D3(BJ) against ωB97M-V": {"on_each_member's_sign": {"agree": 6, "disagree": 0}, "on_each_pair's_order": {"agree": 7, "disagree": 2, "too_close_to_tell": 6}, "mean_difference": -3.47, "mean_absolute_difference_as_percent_of_the_mean_size": 12.8, "mean_absolute_difference_in_changes_between_members_as_percent_of_their_mean_size": 65.6}, "r²SCAN-D4 against ωB97M-V": {"on_each_member's_sign": {"agree": 6, "disagree": 0}, "on_each_pair's_order": {"agree": 5, "disagree": 4, "too_close_to_tell": 6}, "mean_difference": -4.45, "mean_absolute_difference_as_percent_of_the_mean_size": 15.8, "mean_absolute_difference_in_changes_between_members_as_percent_of_their_mean_size": 75.9}, "LC-ωPBE-D3(BJ) against ωB97M-V": {"on_each_member's_sign": {"agree": 6, "disagree": 0}, "on_each_pair's_order": {"agree": 11, "disagree": 0, "too_close_to_tell": 4}, "mean_difference": -0.883, "mean_absolute_difference_as_percent_of_the_mean_size": 4.5, "mean_absolute_difference_in_changes_between_members_as_percent_of_their_mean_size": 33.0}, "ωB97M-V in C-PCM against ωB97M-V": {"on_each_member's_sign": {"agree": 6, "disagree": 0}, "on_each_pair's_order": {"agree": 11, "disagree": 1, "too_close_to_tell": 3}, "mean_difference": 5.5, "mean_absolute_difference_as_percent_of_the_mean_size": 14.5, "mean_absolute_difference_in_changes_between_members_as_percent_of_their_mean_size": 66.5}}}, {"quantity": "the path's highest free energy above the separate reactants at 25 °C, in kJ/mol", "methods_and_checks": ["Each cluster is a free molecule, whose name gives the bond that breaks after a dash, or as atoms 1 and 2 of its SMILES, and one step's rate isn't a film's etch rate. The functionals' values are def2-TZVPD single points by PySCF 2.15.1, in SMD water unless another continuum is named, on B3LYP-D4's structures, which a learned potential proposed, and with B3LYP-D4's vibrations. Any CCSD(T) is Psi4 1.11's DLPNO, with MP2's correction to the basis limit and ωB97M-V's solvation. The separate reactants are the cluster alone, and the etchant with its waters, each at 1 mol/L but for water, which is pure. Every method's barrier is along the path whose top is the lowest found by ωB97M-V, though it may start from a minimum beside that path, and every method's highest free energy is on that same path, which needn't be the lowest by the other methods. These calculations missed their check against measurements. ωB97M-V's barriers are 13 kJ/mol (17%) off on average for molecules in water, and order 49 of 53 clearly different pairs rightly, but its differences are about as far off as the measured ones are large. Against films' etch rates it's 27 kJ/mol (30%) off for Si, Ge and their compounds, and 44 (54%) too low for metals' oxides. It orders only 24 of 35 clear pairs of films rightly, and wrongly makes nitride faster than silica in dilute HF, and Ge slower than Si in H₂O₂.", {"for": ["Sn(OH)₃–OSn(OH)₃", "Ti(OH)₃–OTi(OH)₃", "Zr(OH)₃–OZr(OH)₃", "Hf(OH)₃–OHf(OH)₃"], "about": "A metal starts with at most four neighbours here, fewer than it has in many solids, and so may react far more easily than its film. Its levels include its uptake of water, which is taken to be fast, so they aren't like for like with a nonmetal's. It can take up only the case's own few waters, which it shares with any second metal, so it may still have too few."}], "members": [{"member": "Si(OH)₃–OSi(OH)₃", "ωB97M-V": 58.3, "PBE0-D3(BJ)": 54.5, "r²SCAN-D4": 47.8, "LC-ωPBE-D3(BJ)": 59.5, "CCSD(T)": 71.1, "ωB97M-V in C-PCM": 62.7}, {"member": "Ge(OH)₃–OGe(OH)₃", "ωB97M-V": 32.7, "PBE0-D3(BJ)": 30.7, "r²SCAN-D4": 22.2, "LC-ωPBE-D3(BJ)": 35.5, "ωB97M-V in C-PCM": 34.0}, {"member": "Sn(OH)₃–OSn(OH)₃", "ωB97M-V": -57.3, "PBE0-D3(BJ)": -37.4, "r²SCAN-D4": -63.9, "LC-ωPBE-D3(BJ)": -52.2, "ωB97M-V in C-PCM": -58.9}, {"member": "Ti(OH)₃–OTi(OH)₃", "ωB97M-V": 6.5, "PBE0-D3(BJ)": 27.2, "r²SCAN-D4": 10.1, "LC-ωPBE-D3(BJ)": 12.5, "ωB97M-V in C-PCM": 0.2}, {"member": "Zr(OH)₃–OZr(OH)₃", "ωB97M-V": -56.0, "PBE0-D3(BJ)": -28.1, "r²SCAN-D4": -50.2, "LC-ωPBE-D3(BJ)": -51.3}, {"member": "Hf(OH)₃–OHf(OH)₃", "ωB97M-V": -73.8, "PBE0-D3(BJ)": -45.0, "r²SCAN-D4": -67.1, "LC-ωPBE-D3(BJ)": -68.9, "ωB97M-V in C-PCM": -94.9}]}, {"quantity": "the free energy of the whole reaction with the neutral reagent, between separate molecules with no explicit water at 25 °C, in kJ/mol", "methods_and_checks": ["Each cluster is a free molecule, whose name gives the bond that breaks after a dash, or as atoms 1 and 2 of its SMILES, and one step's rate isn't a film's etch rate. The functionals' values are def2-TZVPD single points by PySCF 2.15.1, in SMD water unless another continuum is named, on B3LYP-D4's structures, which a learned potential proposed, and with B3LYP-D4's vibrations. Any CCSD(T) is Psi4 1.11's DLPNO, with MP2's correction to the basis limit and ωB97M-V's solvation. The separate reactants are the cluster alone, and the etchant with its waters, each at 1 mol/L but for water, which is pure.", "Against eight measured equilibria, ωB97M-V's net reactions are 28 kJ/mol (109%) too favourable for the four in which HF replaces a borate's OH, and 6 (47%) off on average for the rest.", "Against the NBS tables (Wagman et al., J. Phys. Chem. Ref. Data 11, Suppl. 2, 1982), ωB97M-V in SMD hydrates a lone HF 14 kJ/mol (43%) too weakly, and a water 4 kJ/mol (16%) too strongly, which by itself makes the side with HF too high."], "members": [{"member": "Si(OH)₃–OSi(OH)₃", "ωB97M-V": -34.1, "PBE0-D3(BJ)": -32.7, "r²SCAN-D4": -37.0, "LC-ωPBE-D3(BJ)": -31.2, "CCSD(T)": -33.4, "ωB97M-V in C-PCM": -30.8}, {"member": "Ge(OH)₃–OGe(OH)₃", "ωB97M-V": -29.3, "PBE0-D3(BJ)": -27.7, "r²SCAN-D4": -31.4, "LC-ωPBE-D3(BJ)": -28.6, "CCSD(T)": -25.0, "ωB97M-V in C-PCM": -22.6}, {"member": "Sn(OH)₃–OSn(OH)₃", "ωB97M-V": -36.4, "PBE0-D3(BJ)": -34.4, "r²SCAN-D4": -37.4, "LC-ωPBE-D3(BJ)": -36.9, "CCSD(T)": -28.8, "ωB97M-V in C-PCM": -29.8}, {"member": "Ti(OH)₃–OTi(OH)₃", "ωB97M-V": -37.7, "PBE0-D3(BJ)": -33.2, "r²SCAN-D4": -36.6, "LC-ωPBE-D3(BJ)": -39.4, "CCSD(T)": -19.1, "ωB97M-V in C-PCM": -35.1}, {"member": "Zr(OH)₃–OZr(OH)₃", "ωB97M-V": -51.7, "PBE0-D3(BJ)": -47.3, "r²SCAN-D4": -50.2, "LC-ωPBE-D3(BJ)": -54.2, "CCSD(T)": -39.8, "ωB97M-V in C-PCM": -50.4}, {"member": "Hf(OH)₃–OHf(OH)₃", "ωB97M-V": -49.7, "PBE0-D3(BJ)": -47.3, "r²SCAN-D4": -50.1, "LC-ωPBE-D3(BJ)": -52.9, "CCSD(T)": -40.8, "ωB97M-V in C-PCM": -46.7}], "agreement": {"margin": 4.0, "all methods": {"on_each_member's_sign": {"agree": 6, "disagree": 0}, "on_each_pair's_order": {"agree": 8, "disagree": 4, "too_close_to_tell": 3}}, "PBE0-D3(BJ) against ωB97M-V": {"on_each_member's_sign": {"agree": 6, "disagree": 0}, "on_each_pair's_order": {"agree": 11, "disagree": 0, "too_close_to_tell": 4}, "mean_difference": 2.72, "mean_absolute_difference_as_percent_of_the_mean_size": 6.8, "mean_absolute_difference_in_changes_between_members_as_percent_of_their_mean_size": 15.2}, "r²SCAN-D4 against ωB97M-V": {"on_each_member's_sign": {"agree": 6, "disagree": 0}, "on_each_pair's_order": {"agree": 11, "disagree": 0, "too_close_to_tell": 4}, "mean_difference": -0.633, "mean_absolute_difference_as_percent_of_the_mean_size": 3.8, "mean_absolute_difference_in_changes_between_members_as_percent_of_their_mean_size": 20.1}, "LC-ωPBE-D3(BJ) against ωB97M-V": {"on_each_member's_sign": {"agree": 6, "disagree": 0}, "on_each_pair's_order": {"agree": 10, "disagree": 0, "too_close_to_tell": 5}, "mean_difference": -0.717, "mean_absolute_difference_as_percent_of_the_mean_size": 4.8, "mean_absolute_difference_in_changes_between_members_as_percent_of_their_mean_size": 25.8}, "CCSD(T) against ωB97M-V": {"on_each_member's_sign": {"agree": 6, "disagree": 0}, "on_each_pair's_order": {"agree": 9, "disagree": 1, "too_close_to_tell": 5}, "mean_difference": 8.67, "mean_absolute_difference_as_percent_of_the_mean_size": 21.8, "mean_absolute_difference_in_changes_between_members_as_percent_of_their_mean_size": 71.0}, "ωB97M-V in C-PCM against ωB97M-V": {"on_each_member's_sign": {"agree": 6, "disagree": 0}, "on_each_pair's_order": {"agree": 11, "disagree": 0, "too_close_to_tell": 4}, "mean_difference": 3.92, "mean_absolute_difference_as_percent_of_the_mean_size": 9.8, "mean_absolute_difference_in_changes_between_members_as_percent_of_their_mean_size": 24.5}}}]}